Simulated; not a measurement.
{"formula": "Th2Pd", "space_group": "I4/mcm", "property": "orbital make-up of the electronic states", "method": {"name": "r²SCAN, with Löwdin's projections of the states", "program": "our DFT code", "known_error": "In our tests on 61 crystals, our DFT code and VASP agreed within 0.05 eV on a centre and 1 point on a share nine times in ten, but another choice of orbitals often changes a share by 10 to 60% of itself, and typically moves a centre by 0.1 eV, or by 0.3 for an early metal's d and 0.7 for a metal's p."}, "notes": ["Our DFT code projects the states on free atoms' orbitals, made orthogonal by Löwdin's method, and our own script averages over energy, so counts and shares are approximate.", "A shell's centre is the mean energy of the middle 80% of its filled states, over all its element's atoms, and its marks are the means around their 10% and 90% points. Its count includes its share of the bonds, so a formally empty shell has one too.", "Energies are from the Fermi level, and states are counted down to −12 eV, or −17 for Th 6d. A shell may have gaps between its marks, so its centre is a mean and needn't be a level. Weight in a distant band can pull a mark far out, and the centre too.", "Densities of states are of both spins, and are converged to about 5%, except beside narrow peaks and in dips. Those at the Fermi level are averaged over about 0.1 eV, so beside a steep edge they take in its tail.", "The rest of the states lies in shells that aren't named, such as most elements' outer s, or in no orbital, as between the atoms. Most metals' empty p shells aren't projected on, so their neighbours' counts and shares take in part of that weight.", "The d shell of Th is wide enough to take in part of the neighbours' states, so its weight in the filled states and at the Fermi level can be too high.", "The f shell of Th is empty in the free atom, so its count is mixed in from other states, and its weight in the filled states and at the Fermi level depends much on the projection.", "These states are calculated without spin–orbit coupling, which would split Th 5f and Th 6d."], "values": {"filled_shells": {"Th 6d": {"electrons_per_atom": 2.9, "centre_eV": -1.65, "lower_mark_eV": -4.1, "upper_mark_eV": -0.3}, "Th 5f": {"electrons_per_atom": 0.4, "centre_eV": -1.39, "lower_mark_eV": -3.9, "upper_mark_eV": -0.2}, "Pd 4d": {"electrons_per_atom": 9.1, "centre_eV": -3.75, "lower_mark_eV": -4.4, "upper_mark_eV": -2.5}}, "states_at_the_fermi_level_per_eV_per_atom": 0.97, "mean_states_per_eV_per_atom_in_ranges_from_the_fermi_level": {"−1.5 to 0 eV": 1.04, "−0.3 to 0 eV": 0.94, "0 to 0.3 eV": 1.03, "0 to 1.5 eV": 1.28}, "shares_at_the_fermi_level_percent": {"Th 6d": 62, "Th 5f": 21, "Pd 4d": 6, "the rest": 12}, "states_at_the_fermi_level_per_eV_per_atom_of_its_element": {"Th 6d": 0.9, "Th 5f": 0.3, "Pd 4d": 0.16}}, "structure": {"cell": {"a": 7.326, "c": 5.953}, "sites": [["Th", "8h", 0.1625, 0.6625, 0], ["Pd", "4a", 0, 0, 0.25]], "relaxed_in": "r²SCAN", "starting_structure": "a measured one from the Crystallography Open Database"}, "ground_state": {"method": "r²SCAN", "program": "our DFT code", "energy_above_hull_meV_per_atom": 1, "magnetic_order": "none"}, "notes_on_the_results": {"notes": ["Within 1.5 eV of the Fermi level the density of states, per eV and atom and averaged over about 0.1 eV, is highest (1.57) at the upper end of that range. Within 1.5 eV of the Fermi level it is lowest (0.71) at −1.30 eV."]}, "run_times": {"this_property": ["Our DFT code, r²SCAN single point with density of states (6 atoms, 8×8×8 k-mesh, 14×14×14 k-mesh for the density of states): 16 s on 16 vCPUs (AMD EPYC)."]}}